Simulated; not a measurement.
{"formula": "Zr5Fe2Pt", "space_group": "I4/mcm", "property": "altermagnetism and spin splitting", "method": {"name": "r²SCAN", "program": "dft", "known_error": "Its classing of a given order agreed with a second analysis for all 137 antiferromagnets in our tests, so it is as sure as the calculated order and structure."}, "notes": ["These values belong to the calculated collinear order, which may well not be the real one, and another order would have others.", "The values leave out spin–orbit coupling.", "The remaining notes are on the crystal's structure and ground state.", "r²SCAN puts the magnetic metals Cr, Fe and Co too low in energy beside many of their compounds, so one that has been made can seem unstable, most of all where that element is among its competing phases.", "r²SCAN can give a metal moments that are too large, or that the real one lacks, and can choose the wrong order."], "structure": {"cell": {"a": 7.002, "c": 12.432}, "sites": [["Zr", "4c", 0, 0, 0], ["Zr", "16l", 0.1635, 0.6635, 0.1462], ["Fe", "8h", 0.3801, 0.8801, 0], ["Pt", "4a", 0, 0, 0.25]], "relaxed_in": "r²SCAN", "starting_structure": "a calculated one from the Alexandria database"}, "values": {"is_altermagnet": false, "largest_spin_moment_within_a_sphere_μB": 2.06, "best_other_order_less_best_altermagnet_meV_per_magnetic_atom": -38}, "ground_state": {"method": "r²SCAN", "program": "dft", "energy_above_hull_meV_per_atom": 106, "magnetic_order": "antiferromagnetic"}, "notes_on_the_results": {"notes": ["In the calculated order, spins are parallel out to 6.25 Å, and opposed in all of the Fe–Fe pairs at 6.44 Å and in all at 6.73 Å. The real crystal's pattern can be another.", "It isn't an altermagnet, since a translation takes one spin's atoms to the other's, which makes the two spins' bands the same at every k-point. Of the orders that were searched, the best altermagnet lies 38 meV per Fe higher. That compares the best order of each sort on the structure and k-points of the search's rougher runs, and so leaves out what each gains by relaxing."]}}